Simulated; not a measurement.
{"series": "CH2CHCH(CH2)O* + O* → CH2CCH(CH2)O* + OH*, on the clean faces of conductors", "what_changes": "the face", "about": "These values are gathered from the members' own records, and the series may have further members that aren't given here. A pair of members is compared in the methods that have both. The methods disagree on it if two put it in opposite orders, each by more than any stated margin, and it's otherwise too close to tell if one is within that margin. Signs are counted likewise. A percentage is null where the mean size is within the margin. Agreement between methods doesn't show that they're right.", "quantities": [{"quantity": "the reaction's energy, in eV", "methods_and_checks": ["Plane-wave PAW DFT. rev-vdW-DF2 made the structures and vibrations, from starts that learned potentials proposed, and r²SCAN+rVV10, optB88-vdW and RPBE are single points on those structures. optB88-vdW is close kin to rev-vdW-DF2, so their agreement shows little, and RPBE has no dispersion, so it binds large fragments too weakly. A star marks what is adsorbed. Each fragment is alone in its cell on a clean face, where a film that grows is crowded and rough. Energies are electronic, with no zero-point energy unless they say so. Against 9 binding energies of H, O and small molecules on Ru, Rh and Ir, derived from measurements, the mean absolute error was 0.33 eV (29% of the mean size) in rev-vdW-DF2, 0.49 (43%) in r²SCAN+rVV10, 0.33 (29%) in optB88-vdW and 0.29 (25%) in RPBE. In rev-vdW-DF2, all of them were too strong. RPBE's error is mostly that of NH₃ and two alkanes, which it binds too weakly or not at all. In rev-vdW-DF2, 7 differences between them of over 0.2 eV (0.61 on average) were 25% off, and 100% had the right sign. So rev-vdW-DF2 missed our pass mark (0.2 eV and 25%, with differences under 50% off and 85% right in sign). Trends between faces are barely tested. No measured case had a halogen, a precursor or a large ligand, or was on Mo or a compound."], "members": [{"member": "Ir(100)", "rev-vdW-DF2": -0.11, "r²SCAN+rVV10": -0.15, "optB88-vdW": -0.05, "RPBE": -0.17}, {"member": "Rh(100)", "rev-vdW-DF2": 0.16, "r²SCAN+rVV10": 0.11, "optB88-vdW": 0.24, "RPBE": 0.16}], "agreement": {"margin": 0.05, "all methods but RPBE": {"on_each_member's_sign": {"agree": 1, "disagree": 0, "too_close_to_tell": 1}, "on_each_pair's_order": {"agree": 1, "disagree": 0}}, "all methods": {"on_each_member's_sign": {"agree": 1, "disagree": 0, "too_close_to_tell": 1}, "on_each_pair's_order": {"agree": 1, "disagree": 0}}, "r²SCAN+rVV10 against rev-vdW-DF2": {"on_each_member's_sign": {"agree": 2, "disagree": 0}, "on_each_pair's_order": {"agree": 1, "disagree": 0}, "mean_difference": -0.045, "mean_absolute_difference_as_percent_of_the_mean_size": 33.3, "mean_absolute_difference_in_changes_between_members_as_percent_of_their_mean_size": 3.7}, "optB88-vdW against rev-vdW-DF2": {"on_each_member's_sign": {"agree": 1, "disagree": 0, "too_close_to_tell": 1}, "on_each_pair's_order": {"agree": 1, "disagree": 0}, "mean_difference": 0.07, "mean_absolute_difference_as_percent_of_the_mean_size": 51.9, "mean_absolute_difference_in_changes_between_members_as_percent_of_their_mean_size": 7.4}, "RPBE against rev-vdW-DF2": {"on_each_member's_sign": {"agree": 2, "disagree": 0}, "on_each_pair's_order": {"agree": 1, "disagree": 0}, "mean_difference": -0.03, "mean_absolute_difference_as_percent_of_the_mean_size": 22.2, "mean_absolute_difference_in_changes_between_members_as_percent_of_their_mean_size": 22.2}}}, {"quantity": "the barrier, as the rise from the reactants to the highest of them, the top and the products, in eV", "methods_and_checks": ["Plane-wave PAW DFT. rev-vdW-DF2 made the structures and vibrations, from starts that learned potentials proposed, and r²SCAN+rVV10, optB88-vdW and RPBE are single points on those structures. optB88-vdW is close kin to rev-vdW-DF2, so their agreement shows little, and RPBE has no dispersion, so it binds large fragments too weakly. A star marks what is adsorbed. Each fragment is alone in its cell on a clean face, where a film that grows is crowded and rough. Energies are electronic, with no zero-point energy unless they say so. Against 15 barriers of small molecules on Ru, Rh, Ir and NiAl, derived from measurements (three are those of functionals that match molecular beams, one of them RPBE), the mean absolute error was 0.41 eV (46% of the mean size) in rev-vdW-DF2, 0.50 (55%) in r²SCAN+rVV10, 0.35 (39%) in optB88-vdW and 0.16 (18%) in RPBE. On average rev-vdW-DF2 put the 7 from the gas 0.56 eV (77%) too low, the 5 splittings on the surface 0.29 eV (31%) too low and the 3 recombinations 0.28 eV (22%) too high. In rev-vdW-DF2, 29 differences between them of over 0.2 eV (0.87 on average) were 58% off, and 86% had the right sign. So rev-vdW-DF2 missed our pass mark (0.2 eV and 25%, with differences under 50% off and 85% right in sign). RPBE met it. Trends between faces are barely tested. No measured case had a halogen, a precursor or a large ligand, or was on Mo or a silicide."], "members": [{"member": "Ir(100)", "rev-vdW-DF2": 1.15, "r²SCAN+rVV10": 1.21, "optB88-vdW": 1.21, "RPBE": 1.24}, {"member": "Rh(100)", "rev-vdW-DF2": 1.26, "r²SCAN+rVV10": 1.38, "optB88-vdW": 1.3, "RPBE": 1.29}], "agreement": {"margin": 0.05, "all methods but RPBE": {"on_each_member's_sign": {"agree": 2, "disagree": 0}, "on_each_pair's_order": {"agree": 1, "disagree": 0}}, "all methods": {"on_each_member's_sign": {"agree": 2, "disagree": 0}, "on_each_pair's_order": {"agree": 0, "disagree": 0, "too_close_to_tell": 1}}, "r²SCAN+rVV10 against rev-vdW-DF2": {"on_each_member's_sign": {"agree": 2, "disagree": 0}, "on_each_pair's_order": {"agree": 1, "disagree": 0}, "mean_difference": 0.09, "mean_absolute_difference_as_percent_of_the_mean_size": 7.5, "mean_absolute_difference_in_changes_between_members_as_percent_of_their_mean_size": 54.5}, "optB88-vdW against rev-vdW-DF2": {"on_each_member's_sign": {"agree": 2, "disagree": 0}, "on_each_pair's_order": {"agree": 1, "disagree": 0}, "mean_difference": 0.05, "mean_absolute_difference_as_percent_of_the_mean_size": 4.1, "mean_absolute_difference_in_changes_between_members_as_percent_of_their_mean_size": 18.2}, "RPBE against rev-vdW-DF2": {"on_each_member's_sign": {"agree": 2, "disagree": 0}, "on_each_pair's_order": {"agree": 0, "disagree": 0, "too_close_to_tell": 1}, "mean_difference": 0.06, "mean_absolute_difference_as_percent_of_the_mean_size": 5.0, "mean_absolute_difference_in_changes_between_members_as_percent_of_their_mean_size": 54.5}}}]}